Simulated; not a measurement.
{"formula": "TiRh2Sn2", "space_group": "Pmmn", "property": "electric field gradients and quadrupole couplings", "method": {"name": "r²SCAN", "program": "dft", "known_error": "In our tests on 74 crystals, none a known magnet or with a U, 83 quadrupole couplings lay typically 10% from the measured ones, but small ones can be far off, and in four salts with nearly degenerate d orbitals Fe's Mössbauer splittings were mostly 1.6 to 3 times too large."}, "notes": ["The gradients are for atoms at rest. Vzz is the tensor's principal value of largest size. A coupling is the size of eQVzz/h, for the isotope's tabulated quadrupole moment Q (Stone, IAEA, INDC(NDS)-0833, 2021). A site's number counts its element's sites in the structure's order.", "Spin–orbit coupling is left out, which can move the gradients at and beside Sn. In our tests it moved some heavy elements' by next to nothing, and Bi's in Bi₂Se₃ by over half.", "The gradients are those of the magnetic state, whose order, uneven filling of the orbitals or slight distortion can give a site a gradient or an asymmetry that the structure's symmetry forbids. Where it makes a site's atoms differ, the largest is given. An NQR line leaves out the hyperfine field of that order, which would split it."], "caution": "The crystal's structure or ground state is in some doubt; see the notes after the results.", "values": {"sites": {"Ti": {"Vzz_1e21_V_per_m2": -3.99, "asymmetry": 0.79, "Vzz_axis": "along a", "isotope": "49Ti", "quadrupole_coupling_size_MHz": 23.8, "highest_NQR_line_MHz": 4.77}, "Rh1": {"Vzz_1e21_V_per_m2": 1.89, "asymmetry": 0.06}, "Rh2": {"Vzz_1e21_V_per_m2": 1.08, "asymmetry": 0.29}, "Sn1": {"Vzz_1e21_V_per_m2": -9.21, "asymmetry": 0.45}, "Sn2": {"Vzz_1e21_V_per_m2": -13.5, "asymmetry": 0.17}}}, "structure": {"origin_choice": 2, "cell": {"a": 4.406, "b": 4.427, "c": 9.425}, "sites": [["Ti", "2a", 0.25, 0.25, 0.1709], ["Rh", "2b", 0.25, 0.75, 0.005], ["Rh", "2b", 0.25, 0.75, 0.679], ["Sn", "2a", 0.25, 0.25, 0.493], ["Sn", "2a", 0.25, 0.25, 0.8285]], "relaxed_in": "r²SCAN", "starting_structure": "a calculated one from the Alexandria database"}, "ground_state": {"method": "r²SCAN", "program": "dft", "energy_above_hull_meV_per_atom": 21, "magnetic_order": "ferromagnetic", "kind_of_order_is_decided_in_this_method": false}, "notes_on_the_results": {"notes": ["At Rh1, Rh2, Sn1 and Sn2, a coarser mesh of k-points may change the gradient by up to a quarter, or by 0.04 × 10²¹ V/m² where it is small.", "The remaining notes are on the crystal's structure and ground state.", "The magnetic order is undecided, since the lowest states are too close to rank with confidence. DFT often gives a metal weak moments that the real one lacks, so this one's may not be real."]}, "run_times": {"this_property": ["r²SCAN single point with electric field gradients, 2 runs (10 atoms, spin-polarised): 66 s (1,000 k-points) and 1.9 min (2,028 k-points) on 16 vCPUs (AMD EPYC)."]}}